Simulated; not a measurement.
{"formula": "La2RhCu3Ge4", "space_group": "P-4m2", "property": "orbital make-up of the electronic states", "method": {"name": "r²SCAN, with Löwdin's projections of the states", "program": "our DFT code", "known_error": "In our tests on 61 crystals, our DFT code and VASP agreed within 0.05 eV on a centre and 1 point on a share nine times in ten, but another choice of orbitals often changes a share by 10 to 60% of itself, and typically moves a centre by 0.1 eV, or by 0.3 for an early metal's d and 0.7 for a metal's p."}, "notes": ["Our DFT code projects the states on free atoms' orbitals, made orthogonal by Löwdin's method, and our own script averages over energy, so counts and shares are approximate.", "A shell's centre is the mean energy of the middle 80% of its filled states, over all its element's atoms, and its marks are the means around their 10% and 90% points. Its count includes its share of the bonds, so a formally empty shell has one too.", "Energies are from the Fermi level, and states are counted down to −12 eV, or −17 for La 5d, Ge 4s and Ge 4p. A shell may have gaps between its marks, so its centre is a mean and needn't be a level. Weight in a distant band can pull a mark far out, and the centre too.", "Densities of states are of both spins, and are converged to about 5%, except beside narrow peaks and in dips. Those at the Fermi level are averaged over about 0.1 eV, so beside a steep edge they take in its tail.", "The rest of the states lies in shells that aren't named, such as most elements' outer s, or in no orbital, as between the atoms. Most metals' empty p shells aren't projected on, so their neighbours' counts and shares take in part of that weight.", "The d shell of La is wide enough to take in part of the neighbours' states, so its weight in the filled states and at the Fermi level can be too high.", "The f shell of La is empty in the free atom, so its count is mixed in from other states, and its weight in the filled states and at the Fermi level depends much on the projection."], "structure": {"cell": {"a": 4.272, "c": 10.007}, "sites": [["La", "2g", 0, 0.5, 0.251], ["Rh", "1a", 0, 0, 0], ["Cu", "1b", 0.5, 0.5, 0], ["Cu", "2g", 0, 0.5, 0.6261], ["Ge", "1c", 0.5, 0.5, 0.5], ["Ge", "1d", 0, 0, 0.5], ["Ge", "2g", 0, 0.5, 0.8723]], "relaxed_in": "r²SCAN", "starting_structure": "a calculated one from the Alexandria database"}, "values": {"filled_shells": {"La 5d": {"electrons_per_atom": 2.2, "centre_eV": -2.7, "lower_mark_eV": -8.1, "upper_mark_eV": -0.3}, "La 4f": {"electrons_per_atom": 0.2, "centre_eV": -1.95, "lower_mark_eV": -5.3, "upper_mark_eV": -0.2}, "Rh 4d": {"electrons_per_atom": 8.4, "centre_eV": -2.55, "lower_mark_eV": -4.4, "upper_mark_eV": -0.7}, "Cu 3d": {"electrons_per_atom": 9.7, "centre_eV": -3.52, "lower_mark_eV": -4.4, "upper_mark_eV": -2.4}, "Ge 4s": {"electrons_per_atom": 1.4, "centre_eV": -8.74, "lower_mark_eV": -10.5, "upper_mark_eV": -3.3}, "Ge 4p": {"electrons_per_atom": 3.0, "centre_eV": -3.12, "lower_mark_eV": -6.0, "upper_mark_eV": -0.7}}, "states_at_the_fermi_level_per_eV_per_atom": 0.54, "mean_states_per_eV_per_atom_in_ranges_from_the_fermi_level": {"−1.5 to 0 eV": 0.53, "−0.3 to 0 eV": 0.55, "0 to 0.3 eV": 0.41, "0 to 1.5 eV": 0.35}, "shares_at_the_fermi_level_percent": {"Ge 4p": 31, "La 5d": 25, "Rh 4d": 20, "Cu 3d": 8, "Ge 4s": 4, "La 4f": 4, "the rest": 7}, "states_at_the_fermi_level_per_eV_per_atom_of_its_element": {"La 5d": 0.69, "La 4f": 0.1, "Rh 4d": 1.1, "Cu 3d": 0.15, "Ge 4s": 0.061, "Ge 4p": 0.42}}, "ground_state": {"method": "r²SCAN", "program": "our DFT code", "energy_above_hull_meV_per_atom": 66, "magnetic_order": "none"}, "notes_on_the_results": {"notes": ["Within 1.5 eV of the Fermi level the density of states, per eV and atom and averaged over about 0.1 eV, is highest (0.61) at the lower end of that range. Within 1.5 eV of the Fermi level it is lowest (0.24) at +1.35 eV."]}, "run_times": {"this_property": ["Our DFT code, r²SCAN single point with density of states (10 atoms, 256 k-points, 1,575-point k-mesh for the density of states): 29 s on 16 vCPUs (AMD EPYC)."]}}